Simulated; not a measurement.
{"formula": "Ca5Zn2Sn5", "space_group": "Immm", "property": "electric field gradients and quadrupole couplings", "method": {"name": "r²SCAN", "program": "dft", "known_error": "In our tests on 74 crystals, 83 quadrupole couplings of various elements lay typically 10% from the measured ones, and within 25% four times in five, though small ones can be far off."}, "notes": ["The gradients are for atoms at rest. Vzz is the tensor's principal value of largest size. A coupling is the size of eQVzz/h, for the isotope's tabulated quadrupole moment Q (Stone, IAEA, INDC(NDS)-0833, 2021). A site's number counts its element's sites in the structure's order.", "Spin–orbit coupling is left out, which can move the gradients at and beside Sn. In our tests it moved some heavy elements' by next to nothing, and Bi's in Bi₂Se₃ by over half."], "structure": {"cell": {"a": 4.689, "b": 10.023, "c": 13.638}, "sites": [["Ca", "2a", 0, 0, 0], ["Ca", "8l", 0, 0.308, 0.143], ["Zn", "4j", 0.5, 0, 0.1532], ["Sn", "2c", 0.5, 0.5, 0], ["Sn", "4h", 0, 0.3043, 0.5], ["Sn", "4i", 0, 0, 0.2584]], "relaxed_in": "r²SCAN", "starting_structure": "a calculated one from the Alexandria database"}, "values": {"sites": {"Ca1": {"Vzz_1e21_V_per_m2": 2.48, "asymmetry": 0.1, "isotope": "43Ca", "quadrupole_coupling_size_MHz": 2.45, "highest_NQR_line_MHz": 0.524}, "Ca2": {"Vzz_1e21_V_per_m2": 1.56, "asymmetry": 0.51, "isotope": "43Ca", "quadrupole_coupling_size_MHz": 1.54, "highest_NQR_line_MHz": 0.321}, "Zn": {"Vzz_1e21_V_per_m2": 2.63, "asymmetry": 0.07, "Vzz_axis": "along b", "isotope": "67Zn", "quadrupole_coupling_size_MHz": 7.77, "highest_NQR_line_MHz": 2.33}, "Sn1": {"Vzz_1e21_V_per_m2": -18.1, "asymmetry": 0.53}, "Sn2": {"Vzz_1e21_V_per_m2": -24.0, "asymmetry": 0.57}, "Sn3": {"Vzz_1e21_V_per_m2": -12.3, "asymmetry": 0.79}}}, "ground_state": {"method": "r²SCAN", "program": "dft", "energy_above_hull_meV_per_atom": 63, "magnetic_order": "none"}, "notes_on_the_results": {"notes": ["At Ca1, Ca2, Sn1, Sn2 and Sn3, a coarser mesh of k-points may change the gradient by up to a quarter, or by 0.04 × 10²¹ V/m² where it is small.", "The remaining notes are on the crystal's structure and ground state.", "The crystal's relaxation began in space group C2/m with 12 atoms in the primitive cell, and ended within 0.03 Å of the higher symmetry of space group Immm."]}, "run_times": {"this_property": ["r²SCAN single point with electric field gradients, 2 runs (12 atoms): 11 s (288 k-points) and 30 s (675 k-points) on 16 vCPUs (AMD EPYC)."]}}